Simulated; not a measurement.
{"formula": "Th(AsO4)Br", "space_group": "C2/m", "property": "effective masses", "method": {"name": "r²SCAN without spin–orbit coupling or phonons, as the bare bands' conductivity masses, averaged over each edge's carriers at 300 K", "program": "The DFT code and BoltzTraP2 26.3.1", "known_error": "We have no test on the bands of thorium, whose masses depend strongly on the functional."}, "notes": ["A carrier's mass is the harmonic mean over directions.", "The distance to the next band is the least at one k-point, among the states within 0.1 eV of the edge.", "Values are capped at 50 mₑ. A heavier mass is only rough, and the interpolation's noise can make it far too light.", "In reality an actinide's 5f bands are much changed by spin–orbit coupling and by correlation, which are left out, so the figures for any edge that is made of them are only a rough guide.", "Coordinates of k are in the reciprocal axes of the conventional cell.", "The remaining notes are on the crystal's structure and ground state.", "The gap in r²SCAN is typically 20 to 30% too narrow, by our tests."], "values": {"electron_mass_mₑ": 2.4, "electron_masses_by_direction_mₑ": {"along b": 1.8, "at 4° from c": 1.8, "at 4° from the normal to the bc plane": 9.6}, "electron_density_of_states_mass_mₑ": 3.7, "effective_density_of_conduction_states_at_300_K_per_cm3": 1.8e+20, "conduction_bottom_at": "zone-boundary point k = (1, 0, 0)", "distance_to_the_next_conduction_band_eV": 0.47, "hole_mass_mₑ": 1.1, "hole_masses_by_direction_mₑ": {"along c": 0.37, "normal to the bc plane": "over 50", "along b": "over 50"}, "hole_density_of_states_mass_mₑ": 8.0, "effective_density_of_valence_states_at_300_K_per_cm3": 5.7e+20, "valence_top_at": "Γ", "distance_to_the_next_valence_band_eV": 0.49}, "structure": {"cell": {"a": 10.423, "b": 7.156, "c": 6.86, "beta": 104.85}, "sites": [["Th", "4i", 0.2437, 0, 0.1475], ["As", "4i", 0.3656, 0, 0.7356], ["O", "4i", 0.2913, 0, 0.4898], ["O", "4i", 0.4701, 0, 0.2223], ["O", "8j", 0.1893, 0.3199, 0.1425], ["Br", "4i", 0.0211, 0, 0.7568]], "relaxed_in": "r²SCAN", "starting_structure": "a calculated one from the Alexandria database"}, "ground_state": {"method": "r²SCAN", "program": "dft", "energy_above_hull_meV_per_atom": 0, "magnetic_order": "none"}, "notes_on_the_results": {"notes": ["The conduction band comes within 0.02 eV of its bottom at Γ too.", "Holes, whose edge lies at Γ: 0.37 mₑ along c, 490 normal to the bc plane and 1000 along b, with a harmonic mean of 1.10. Their density-of-states mass, with all bands and valleys, is 8.04 mₑ. At the edge's own wavevector, the next band lies 0.61 eV lower. Among the states within 0.1 eV of the edge, that vertical distance falls to about 0.49 eV."]}, "run_times": {"this_property": ["r²SCAN single point with band energies, 5 runs (14 atoms, 48 k-points): from 7 s (bands at 72 k-points) to 32 s (bands at 320 k-points) on 16 vCPUs, summing to 89 s.", "BoltzTraP2, band interpolation and Boltzmann transport (14 atoms, 3 bands, 592 irreducible k-points): 7 s on 4 vCPUs (AMD EPYC).", "Together these used 24 vCPU-minutes."]}}